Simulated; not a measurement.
{"formula": "Sr2Zn3In", "space_group": "Fmmm", "property": "orbital make-up of the electronic states", "method": {"name": "r²SCAN, with Löwdin's projections of the states", "program": "our DFT code", "known_error": "In our tests on 61 crystals, our DFT code and VASP agreed within 0.05 eV on a centre and 1 point on a share nine times in ten, but another choice of orbitals often changes a share by 10 to 60% of itself, and typically moves a centre by 0.1 eV, or by 0.3 for an early metal's d and 0.7 for a metal's p."}, "notes": ["Our DFT code projects the states on free atoms' orbitals, made orthogonal by Löwdin's method, and our own script averages over energy, so counts and shares are approximate.", "A shell's centre is the mean energy of the middle 80% of its filled states, over all its element's atoms, and its marks are the means around their 10% and 90% points. Its count includes its share of the bonds, so a formally empty shell has one too.", "In our tests against measurement (in arXiv:1505.05245 and arXiv:2007.11150), r²SCAN put the d states of Zn and Cd 1.6 to 3.2 eV too high.", "Energies are from the Fermi level, and states are counted down to −17 eV. A shell may have gaps between its marks, so its centre is a mean and needn't be a level. Weight in a distant band can pull a mark far out, and the centre too.", "Densities of states are of both spins, and are converged to about 5%, except beside narrow peaks and in dips. Those at the Fermi level are averaged over about 0.1 eV, so beside a steep edge they take in its tail.", "The rest of the states lies in shells that aren't named, such as most elements' outer s, or in no orbital, as between the atoms. Most metals' empty p shells aren't projected on, so their neighbours' counts and shares take in part of that weight.", "The empty d shell of Sr is projected on for the shares, and not for the counts.", "The d shell of Sr is wide enough to take in part of the neighbours' states, so its weight at the Fermi level can be too high.", "These states are calculated without spin–orbit coupling, which would split In 5p."], "caution": "The crystal's structure or ground state is in some doubt; see the notes after the results.", "values": {"filled_shells": {"Zn 3d": {"electrons_per_atom": 10.0, "centre_eV": -7.29, "lower_mark_eV": -7.6, "upper_mark_eV": -7.0}, "In 5s": {"electrons_per_atom": 1.7, "centre_eV": -5.36, "lower_mark_eV": -7.4, "upper_mark_eV": -2.1}, "In 5p": {"electrons_per_atom": 3.5, "centre_eV": -1.51, "lower_mark_eV": -4.4, "upper_mark_eV": -0.2}}, "states_at_the_fermi_level_per_eV_per_atom": 0.68, "mean_states_per_eV_per_atom_in_ranges_from_the_fermi_level": {"−1.5 to 0 eV": 0.54, "−0.3 to 0 eV": 0.71, "0 to 0.3 eV": 0.56, "0 to 1.5 eV": 0.53}, "shares_at_the_fermi_level_percent": {"Sr 4d": 39, "In 5p": 24, "In 5s": 1, "Zn 3d": 1, "the rest": 35}, "states_at_the_fermi_level_per_eV_per_atom_of_its_element": {"Sr 4d": 0.79, "Zn 3d": 0.007, "In 5s": 0.032, "In 5p": 0.99}}, "structure": {"cell": {"a": 8.552, "b": 9.265, "c": 16.095}, "sites": [["Sr", "8f", 0.25, 0.25, 0.25], ["Sr", "8g", 0.2417, 0, 0], ["Zn", "8i", 0, 0, 0.1626], ["Zn", "16m", 0, 0.2448, 0.0807], ["In", "8i", 0, 0, 0.3356]], "relaxed_in": "r²SCAN", "starting_structure": "a calculated one from the Alexandria database"}, "ground_state": {"method": "r²SCAN", "program": "our DFT code", "energy_above_hull_meV_per_atom": 30, "magnetic_order": "none"}, "notes_on_the_results": {"notes": ["Within 1.5 eV of the Fermi level the density of states, per eV and atom and averaged over about 0.1 eV, is highest (0.72) at −0.10 eV. Within 1.5 eV of the Fermi level it is lowest (0.34) at the lower end of that range.", "The remaining notes are on the crystal's structure and ground state.", "Another structure of this formula, one from Alexandria in space group Cm, lies 14 meV per atom below the crystal."]}, "run_times": {"this_property": ["Our DFT code, r²SCAN single point with density of states, 2 runs (12 atoms, 6×6×6 k-mesh, 11×11×11 k-mesh for the density of states): 56 to 71 s each on 16 vCPUs (Intel Xeon).", "Of these, the runs added for the analysis of the shells (methods run: r²SCAN) used 15 vCPU-minutes.", "Of these, the runs added for the analysis of the Fermi level (methods run: r²SCAN) used 19 vCPU-minutes.", "A calculation may also rest on runs that weren't added for it."]}}